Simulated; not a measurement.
{"material": "Cmc2₁ MoP₂(010) on Pnma NiSi(011)", "family": "joints between two conductors", "design": {"substrate": "NiSi", "film": "MoP2", "fit": 1}, "method": "One abrupt interface between two stoichiometric slabs in vacuum, at 0 K, with the film strained to the substrate. Indices are on the axes of each space group's standard setting. Each crystal was relaxed beforehand in r²SCAN+rVV10 in VASP. The learned potential PET-MAD ranked its faces and endings, and with D3 chose the arrangement, and but for magnetic metals and some other magnets set the film's thinning and inner displacements and each slab's far face, which DFT holds as they are. r²SCAN+rVV10 in our DFT code (PAW, 480 eV, dipole correction) relaxed up to 6 Å on each side of the interface, and the same atoms of each slab alone, for up to three pairs of endings. The values are those of the pair with the highest work of separation less the cost of its two cuts, which is the potential's less what the bare slabs gain in DFT.", "check_against_measurements": {"summary": "The works were compared with published values for 30 pairs. The 6 pairs of solid elements, whose values rest on estimated surface energies, were 0.27 J/m² off (root mean square), but the 24 of a metal on a carbide, nitride or boride, mostly measured as liquid drops and then raised by 28% (the median by which the solid metals' calculated surface energies exceed their liquids' measured surface tensions), were 1.3 J/m² too high on average, and their differences hardly beat predicting none (1.15 against 1.26 J/m²). The work functions of 41 faces, nearly all of elements, were 0.31 eV off, and 0.11 eV too low on average. Works between other compounds, and the distance, are unchecked. About a fifth of the library was added after this comparison: most of its magnets, ordered alloys and semimetals, every crystal of over 24 atoms, and those with Pr, Nd or a noble gas.", "properties": {"work of separation": {"bar": "missed, with an error in a change of 1.18 J/m², against a bar of 0.45 and 1.44 for predicting no change", "least_change_taken_as_resolved": "1.45 J/m²"}, "contact potential": {"bar": "missed, with an error in a change of 0.41 eV, against a bar of 0.30 and 0.82 for predicting no change", "least_change_taken_as_resolved": "0.45 eV"}}}, "warnings": ["Nothing tests how far the two crystals would react in time, or whether this interface could be grown. Other faces, endings or oxygen contents can give very different values."], "substrate": {"formula": "NiSi", "space_group": "Pnma", "lattice_lengths_A": [5.109, 3.329, 5.567], "face": "(011)", "cells_in_the_ending": 1, "outer_planes_before_relaxing": "Si₂, Ni₂ at 0.8 Å, Ni₂ at 1.1 Å, Si₂ at 1.9 Å", "on_the_relaxed_bare_face": "each element's outermost atom lies at a depth of 0.0 Å for Si and 0.8 Å for Ni", "bare_work_function_eV": 4.77}, "film": {"formula": "MoP2", "space_group": "Cmc2_1", "lattice_lengths_A": [3.156, 11.183, 4.99], "face": "(010)", "cells_in_the_ending": 1, "outer_planes_before_relaxing": "P, MoP at 1.3 Å", "on_the_relaxed_bare_face": "each element's outermost atom lies at a depth of 0.0 Å for P and 1.2 Å for Mo", "note": "The lattice lengths are the unstrained crystal's, and the bare levels the strained film's.", "bare_work_function_eV": 4.89}, "fit": "2 cells of MoP₂(010) on 1 of NiSi(011), with [001] along [100], in 33.1 Å² and 76 atoms; the film is strained by +2.8% and +2.4% in the plane and −1.0% along its normal", "values": {"work_of_separation_J_per_m2": 2.75, "shortest_distance_across_A": 2.2, "contact_potential_eV": 0.12}, "standard_errors": {}, "definitions": {"work_of_separation_J_per_m2": "The energy to part the interface into two relaxed slabs, with the film still strained.", "shortest_distance_across_A": "The shortest distance between an atom of the substrate and one of the film.", "contact_potential_eV": "The film's work function less the substrate's, on the bare faces that join."}, "search": ["the learned potential PET-MAD, with D3's dispersion, relaxed 32 placings, and has a work of separation of 3.05 J/m² for this one", "NiSi ends, before relaxing and in one cell of its face, in Si₂, Ni₂ at 0.8 Å, Ni₂ at 1.1 Å, Si₂ at 1.9 Å", "MoP₂ ends, before relaxing and in one cell of its face, in P, MoP at 1.3 Å"], "other_endings": [], "bonding": "shortest distance across 2.20 Å (P–Ni, the film's atom first); contacts within 1.17 times their covalent radii and 0.7 Å of both atoms' shortest: P–Ni 9.1 per nm² at 2.20–2.43 Å, Mo–Si 6.0 per nm² at 2.52–2.65 Å", "structure": {"cell_A": [[5.109, 0.0, 0.0], [0.0, 6.486, 0.0], [0.0, 0.0, 43.2]], "symbols": "Si Si Ni Ni Ni Ni Si Si Si Si Ni Ni Ni Ni Si Si Si Si Ni Ni Ni Ni Si Si Si Si Ni Ni Ni Ni Si Si Si Si Ni Ni Ni Ni Si Si P Mo P P Mo P P Mo P P Mo P P Mo P P Mo P P Mo P P Mo P P Mo P P Mo P P Mo P P Mo P", "substrate_atoms": 40, "positions_from_the_learned_potential_A": [[1.68, 4.68, 6.84], [0.87, 1.44, 6.85], [2.55, 0.14, 7.57], [5.11, 3.39, 7.57], [2.49, 2.76, 7.82], [0.07, 6.0, 7.81], [3.49, 4.69, 8.49], [4.18, 1.45, 8.49], [1.62, 6.16, 9.56], [0.94, 2.92, 9.56], [2.61, 1.61, 10.29], [5.06, 4.85, 10.29], [2.53, 4.28, 10.62], [0.03, 1.04, 10.62], [3.48, 6.21, 11.4], [4.19, 2.97, 11.4], [1.64, 1.33, 12.34], [0.91, 4.57, 12.34], [2.6, 3.28, 13.12], [5.07, 0.03, 13.12], [2.51, 5.93, 13.47], [0.04, 2.69, 13.47], [3.47, 1.39, 14.24], [4.19, 4.64, 14.24], [1.64, 3.01, 15.19], [0.93, 6.25, 15.19], [2.59, 4.94, 15.98], [5.07, 1.71, 15.94], [2.51, 1.14, 16.29], [0.04, 4.36, 16.33], [3.51, 3.04, 17.12], [4.18, 6.32, 17.04], [1.63, 4.63, 18.07], [0.9, 1.42, 18.02], [2.59, 0.09, 18.74], [5.09, 3.31, 18.98], [2.49, 2.72, 19.12], [0.05, 6.03, 19.07], [3.47, 4.72, 19.89], [4.1, 1.4, 19.92], [3.7, 6.33, 36.36], [5.1, 1.46, 35.09], [1.94, 6.33, 35.03], [4.48, 6.32, 33.39], [2.55, 1.46, 33.16], [1.03, 6.32, 31.99], [3.56, 1.47, 30.86], [5.11, 6.31, 29.7], [1.92, 1.44, 29.42], [4.48, 4.68, 27.91], [2.55, 6.31, 27.63], [1.01, 1.47, 26.46], [3.57, 6.33, 25.34], [5.11, 1.46, 24.17], [1.92, 6.36, 23.91], [4.47, 6.3, 22.4], [2.56, 4.7, 22.22], [1.08, 6.27, 21.0], [3.7, 3.09, 36.36], [5.1, 4.7, 35.09], [1.94, 3.08, 35.03], [4.48, 3.08, 33.39], [2.55, 4.7, 33.16], [1.03, 3.08, 31.99], [3.56, 4.71, 30.86], [5.11, 3.07, 29.7], [1.92, 4.68, 29.42], [4.48, 1.44, 27.91], [2.55, 3.07, 27.63], [1.01, 4.71, 26.46], [3.57, 3.07, 25.34], [5.11, 4.7, 24.2], [1.93, 3.03, 23.91], [4.47, 3.09, 22.4], [2.58, 1.47, 22.05], [1.07, 3.13, 20.97]], "relaxed_positions_A": [[1.68, 4.68, 6.84], [0.87, 1.44, 6.85], [2.55, 0.14, 7.57], [5.11, 3.39, 7.57], [2.49, 2.76, 7.82], [0.07, 6.0, 7.81], [3.49, 4.69, 8.49], [4.18, 1.45, 8.49], [1.62, 6.16, 9.56], [0.94, 2.92, 9.56], [2.61, 1.61, 10.29], [5.06, 4.85, 10.29], [2.53, 4.28, 10.62], [0.03, 1.04, 10.62], [3.48, 6.21, 11.4], [4.19, 2.97, 11.4], [1.64, 1.33, 12.34], [0.91, 4.57, 12.34], [2.6, 3.28, 13.12], [5.07, 0.03, 13.12], [2.51, 5.93, 13.47], [0.04, 2.69, 13.47], [3.47, 1.39, 14.24], [4.19, 4.64, 14.24], [1.66, 3.03, 15.21], [0.93, 6.25, 15.21], [2.6, 4.95, 16.03], [5.08, 1.71, 15.93], [2.52, 1.16, 16.32], [0.05, 4.36, 16.33], [3.53, 3.05, 17.16], [4.2, 6.33, 17.07], [1.63, 4.67, 18.11], [0.89, 1.45, 18.03], [2.61, 0.13, 18.76], [5.08, 3.35, 19.0], [2.49, 2.72, 19.16], [0.05, 6.07, 19.12], [3.45, 4.76, 19.94], [4.11, 1.42, 20.01], [3.66, 6.38, 36.46], [5.06, 1.51, 35.19], [1.9, 6.38, 35.14], [4.45, 6.37, 33.5], [2.52, 1.51, 33.26], [0.99, 6.37, 32.1], [3.52, 1.52, 30.96], [5.07, 6.36, 29.8], [1.89, 1.49, 29.52], [4.44, 4.73, 28.01], [2.51, 6.36, 27.73], [0.97, 1.52, 26.57], [3.52, 6.37, 25.44], [5.07, 1.51, 24.25], [1.88, 6.38, 24.0], [4.44, 6.35, 22.5], [2.53, 4.75, 22.28], [1.0, 6.32, 21.09], [3.66, 3.14, 36.46], [5.06, 4.75, 35.19], [1.9, 3.13, 35.14], [4.45, 3.13, 33.5], [2.52, 4.75, 33.26], [0.99, 3.13, 32.1], [3.52, 4.76, 30.96], [5.07, 3.12, 29.8], [1.89, 4.73, 29.52], [4.44, 1.49, 28.01], [2.51, 3.12, 27.73], [0.97, 4.76, 26.57], [3.52, 3.12, 25.44], [5.07, 4.75, 24.29], [1.89, 3.11, 23.99], [4.45, 3.15, 22.48], [2.54, 1.52, 22.14], [1.0, 3.16, 21.03]], "largest_force_eV_per_A": 0.018}, "run_times": ["structure search with the learned potential PET-MAD and D3 (76 atoms): 140 s on 16 vCPUs (Intel Xeon).", "r²SCAN+rVV10 relaxation of a slab in our DFT code, 3 runs (36 to 76 atoms): 105 to 314 s each on 16 vCPUs (Intel Xeon).", "r²SCAN+rVV10 single point of a slab in our DFT code, 3 runs (36 to 76 atoms): 73 to 208 s each on 16 vCPUs (Intel Xeon)."]}